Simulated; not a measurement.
{"formula": "HBO2", "space_group": "P2_1/c", "property": "orbital make-up of the electronic states", "method": {"name": "r²SCAN+rVV10, with Löwdin's projections of the states", "program": "our DFT code", "known_error": "In our tests on 61 crystals, our DFT code and VASP agreed within 0.05 eV on a centre and 1 point on a share nine times in ten, but another choice of orbitals often changes a share by 10 to 60% of itself, and typically moves a centre by 0.1 eV, or by 0.3 for an early metal's d and 0.7 for a metal's p."}, "notes": ["Our DFT code projects the states on free atoms' orbitals, made orthogonal by Löwdin's method, and our own script averages over energy, so counts and shares are approximate.", "A shell's centre is the mean energy of the middle 80% of its filled states, over all its element's atoms, and its marks are the means around their 10% and 90% points. Its count includes its share of the bonds, so a formally empty shell has one too.", "What a shell has below the lowest energy that is counted, as in the 2s bands of N, O and F, is left out, so its count can be short.", "Energies are from the valence-band top, and states are counted down to −12 eV. A shell may have gaps between its marks, so its centre is a mean and needn't be a level. Weight in a distant band can pull a mark far out, and the centre too.", "The shares of the highest filled and the lowest empty state are means over any states that are degenerate with them. Those within 0.3 eV can differ, since a flatter band nearby can outweigh that state.", "The remaining notes are on the crystal's structure and ground state.", "The gap in r²SCAN+rVV10 is typically 20 to 30% too narrow, by our tests."], "caution": "Some of these results are doubtful; see the notes after them.", "structure": {"cell": {"a": 6.716, "b": 8.848, "c": 6.809, "beta": 94.88}, "sites": [["H", "4e", 0.0672, 0.1327, 0.455], ["H", "4e", 0.1248, 0.1322, 0.0036], ["H", "4e", 0.3147, 0.0428, 0.9177], ["B", "4e", 0.1705, 0.6633, 0.9035], ["B", "4e", 0.3293, 0.0434, 0.2335], ["B", "4e", 0.4793, 0.7099, 0.7642], ["O", "4e", 0.0152, 0.7169, 1.0007], ["O", "4e", 0.183, 0.5132, 0.8604], ["O", "4e", 0.219, 0.0449, 0.0225], ["O", "4e", 0.3165, 0.7378, 0.3552], ["O", "4e", 0.3771, 0.1956, 0.2887], ["O", "4e", 0.497, 0.5587, 0.722]], "relaxed_in": "r²SCAN+rVV10", "starting_structure": "a measured one from the Crystallography Open Database"}, "values": {"filled_shells": {"H 1s": {"electrons_per_atom": 0.4, "centre_eV": -6.61, "lower_mark_eV": -7.9, "upper_mark_eV": -3.7}, "B 2p": {"electrons_per_atom": 1.1, "centre_eV": -4.64, "lower_mark_eV": -7.3, "upper_mark_eV": -1.9}, "O 2p": {"electrons_per_atom": 4.9, "centre_eV": -2.99, "lower_mark_eV": -7.4, "upper_mark_eV": -0.3}}, "shares_within_0.3_eV_of_the_valence_band_top_percent": {"O 2p": 98, "B 2p": 1, "the rest": 1}, "shares_within_0.3_eV_of_the_conduction_band_bottom_percent": {"H 1s": 27, "B 2p": 3, "O 2p": 2, "the rest": 67}, "shares_of_the_highest_filled_state_percent": {"O 2p": 98, "the rest": 1}, "shares_of_the_lowest_empty_state_percent": {"H 1s": 29, "O 2p": 1, "B 2p": 1, "the rest": 69}}, "ground_state": {"method": "r²SCAN+rVV10", "program": "our DFT code", "energy_above_hull_meV_per_atom": 0, "magnetic_order": "none"}, "notes_on_the_results": {"notes": ["The rest of the states lies in shells that aren't named, such as most elements' outer s, or in no orbital, as between the atoms. At the conduction-band bottom it is so large that the named shells are a poor description.", "The remaining notes are on the crystal's structure and ground state.", "Its volume ends 5% smaller than in the measured structure from which it began. The calculation leaves out thermal and zero-point expansion."]}, "run_times": {"this_property": ["Our DFT code, r²SCAN+rVV10 single point with density of states (48 atoms, 48 k-points, 504-point k-mesh for the density of states): 76 s on 16 vCPUs (AMD EPYC)."]}}